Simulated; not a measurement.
{"formula": "Sr2GaGeN", "space_group": "P2_1/m", "property": "Seebeck coefficient against doping and temperature", "of": {"carriers": "holes"}, "method": {"name": "Boltzmann equation at a constant relaxation time, on r²SCAN's bands with spin–orbit coupling", "program": "The DFT code and BoltzTraP2 26.3.1", "known_error": "In our tests on 18 doped crystals with gaps under 1 eV in r²SCAN, it missed 76 measured coefficients by 24 μV/K in the median, and nine in ten by under 100. Our checks add no k-points between the lines that a note describes, so a value can occasionally be off by several times what they show, above all where many bands cross near an edge, as in a supercell."}, "notes": ["The undoped values hang on the gap, and the coefficient above all on the assumption that electrons and holes have the same relaxation time.", "Each mass is that of one parabolic band with as many holes and the same conductivity or Seebeck coefficient. Those are of the holes alone, and count the undoped crystal's own among them.", "While one sign of carrier conducts, the coefficient depends on how the relaxation time changes with energy, and not on its length. The second set of values has scattering in proportion to the density of states, which in doped crystals missed measurements by more, nearly always falling short, and sometimes had the wrong sign.", "Doping only moves the Fermi level in the static crystal's bands, which is crude at 10²¹ per cm³. Phonon drag and polarons are left out, and whether the crystal can be so doped or so heated isn't calculated."], "caution": "Some of these results are doubtful; see the notes after them.", "values": {"net_doping_per_cm3": [1e+18, 1e+19, 1e+20, 1e+21], "seebeck_coefficient_microvolt_per_K": {"300 K": [375, 230, 88, 15], "600 K": [143, 220, 152, 33], "900 K": [109, 134, 176, 52]}, "seebeck_coefficient_with_scattering_by_density_of_states_microvolt_per_K": {"300 K": [346, 175, 42, -3], "600 K": [212, 210, 98, 4], "900 K": [165, 168, 132, 12]}, "seebeck_coefficient_by_axis_microvolt_per_K": {"best conducting": {"300 K": [392, 231, 90, 15], "600 K": [220, 255, 154, 34], "900 K": [174, 190, 185, 54]}, "second": {"300 K": [265, 228, 85, 9], "600 K": [-197, 8, 138, 6], "900 K": [-177, -139, 111, 20]}, "third": {"300 K": [183, 208, 51, 5], "600 K": [-103, -57, 77, 3], "900 K": [-145, -138, -51, 49]}}, "conductivity_over_relaxation_time_1e18_per_ohm_m_s": {"300 K": [0.14, 1.2, 11, 71], "600 K": [1.3, 1.8, 11, 70], "900 K": [4.2, 4.5, 11, 68]}, "conductivity_over_relaxation_time_by_axis_1e18_per_ohm_m_s": {"best conducting": {"300 K": [0.38, 3.4, 31, 210], "600 K": [3.0, 4.6, 29, 200], "900 K": [10, 11, 29, 200]}, "second": {"300 K": [0.035, 0.27, 2.4, 7.6], "600 K": [0.53, 0.5, 2.2, 7.8], "900 K": [1.7, 1.6, 2.2, 7.8]}, "third": {"300 K": [0.015, 0.1, 0.71, 0.58], "600 K": [0.21, 0.21, 0.54, 0.62], "900 K": [0.69, 0.66, 0.58, 0.73]}}, "undoped_seebeck_coefficient_microvolt_per_K": {"300 K": 206, "600 K": 129, "900 K": 106}, "undoped_seebeck_coefficient_with_scattering_by_density_of_states_microvolt_per_K": {"300 K": 367, "600 K": 210, "900 K": 164}, "undoped_seebeck_coefficient_by_axis_microvolt_per_K": {"best conducting": {"300 K": 324, "600 K": 211, "900 K": 172}, "second": {"300 K": -306, "600 K": -216, "900 K": -181}, "third": {"300 K": -20, "600 K": -112, "900 K": -147}}, "undoped_conductivity_over_relaxation_time_1e18_per_ohm_m_s": {"300 K": 0.059, "600 K": 1.2, "900 K": 4.2}, "undoped_conductivity_over_relaxation_time_by_axis_1e18_per_ohm_m_s": {"best conducting": {"300 K": 0.14, "600 K": 2.9, "900 K": 10}, "second": {"300 K": 0.028, "600 K": 0.55, "900 K": 1.7}, "third": {"300 K": 0.01, "600 K": 0.21, "900 K": 0.69}}, "undoped_carriers_of_each_sign_per_cm3": {"300 K": 3.4e+17, "600 K": 7.7e+18, "900 K": 2.9e+19}, "fermi_level_below_the_valence_band_top_eV": {"300 K": [-0.06, 0.01, 0.12, 0.47], "600 K": [-0.07, -0.04, 0.1, 0.46], "900 K": [-0.06, -0.04, 0.07, 0.45]}, "conductivity_mass_in_electron_masses": {"300 K": [0.22, 0.23, 0.25, 0.4], "600 K": [0.25, 0.25, 0.27, 0.4], "900 K": [0.28, 0.28, 0.29, 0.41]}, "seebeck_mass_in_electron_masses": {"300 K": [0.57, 0.58, 0.67, 0.5], "600 K": [0.64, 0.64, 0.68, 0.56], "900 K": [0.66, 0.66, 0.67, 0.59]}, "highest_power_factor_over_relaxation_time_1e10_W_per_m_K2_s": {"300 K": 8.8, "600 K": 25, "900 K": 38}, "doping_at_that_power_factor_per_cm3": {"300 K": 9e+19, "600 K": 1e+20, "900 K": 2e+20}, "seebeck_coefficient_at_that_power_factor_microvolt_per_K": {"300 K": 93, "600 K": 133, "900 K": 139}, "with_a_coefficient_of_at_least_100_microvolt_per_K": {"highest_power_factor_over_relaxation_time_1e10_W_per_m_K2_s": {"300 K": 8.8}, "doping_at_that_power_factor_per_cm3": {"300 K": 8e+19}, "seebeck_coefficient_at_that_power_factor_microvolt_per_K": {"300 K": 100}}, "gap_of_these_bands_eV": 0.22}, "structure": {"cell": {"a": 6.915, "b": 4.065, "c": 8.772, "beta": 108.63}, "sites": [["Sr", "2e", 0.1871, 0.25, 0.3776], ["Sr", "2e", 0.2016, 0.25, 0.9661], ["Ga", "2e", 0.5351, 0.25, 0.7533], ["Ge", "2e", 0.6747, 0.25, 0.2987], ["N", "2e", 0.8224, 0.25, 0.8293]], "relaxed_in": "r²SCAN", "starting_structure": "a calculated one from the Materials Project"}, "ground_state": {"method": "r²SCAN", "program": "dft", "energy_above_hull_meV_per_atom": 0, "magnetic_order": "none"}, "notes_on_the_results": {"notes": ["The undoped crystal's own electrons and holes change the coefficient by 10 μV/K or more up to 10¹⁸ per cm³ at 300 K, up to 10¹⁹ at 600 K and up to 10²⁰ at 900 K, and the second set's often at heavier doping and lower temperature too. Those values hang on the gap, and on giving electrons and holes the same relaxation time. r²SCAN usually makes a gap too narrow. HSE06 gives these bands a gap of 0.50 eV.", "The bands have a gap of 0.22 eV, against a gap of 0.22 eV without spin–orbit coupling.", "Within 0.3 eV of their top, the valence bands have maxima at Γ (one valley).", "The sums count the calculated bands' states within 1.2 eV of the band edges, with BoltzTraP2's limit on the Fermi function's argument (fd._FD_XMAX) set to 60. For the second set, our script finds the mean squared velocity at each energy in bins of 0.005 meV, on up to eight randomly shifted k-meshes.", "BoltzTraP2 interpolated the bands from 1,668 k-points that symmetry leaves distinct, and misses further points near the edges by about 1 meV. The crystal's lattice planes lie up to 8.3 Å apart, so each k-point near a band edge was put on a line of 12 across the zone, at right angles to those planes. As a check, the sums were repeated with lines of half as many, and with a Fourier series that is smoother from one line to the next, and on a coarser mesh of the interpolated bands, each time with other random shifts. That changes the given tables of Seebeck coefficients and conductivities by 5% or less, with a coefficient's size taken as at least 86 μV/K and at most 500.", "The values without an axis are for grains of all orientations side by side. In so low a symmetry the axes are the conductivity's principal ones, which are found anew at each doping and temperature. It can conduct under 5% as well along the second and along the third as it does at best, so the coefficient there is of little use, and a few carriers of the other sign can set it.", "The highest power factor is sought among the dopings of 10¹⁷ to 10²¹ per cm³ that give the coefficient the carriers' own sign, and leave the Fermi level within 0.5 eV of the gap. At 300 K its coefficient is under 100 μV/K in size, so the carriers' own conduction of heat would leave a poor thermoelectric.", "The remaining notes are on the crystal's structure and ground state.", "In r²SCAN, a gap as narrow as this crystal's is often half the real one, or less."]}, "run_times": {"this_property": ["r²SCAN+SOC single point with band energies, 4 runs (10 atoms, 96 k-points): from 24 s (bands at 52 k-points) to 64 s (bands at 255 k-points) on 16 vCPUs (AMD EPYC), summing to 2.8 min.", "r²SCAN+SOC single point with band energies, 5 runs (10 atoms, 96 k-points): from 40 s to 1.8 min (both of those: bands at 222 k-points) on 16 vCPUs (Intel Xeon), summing to 6.3 min.", "BoltzTraP2, band interpolation and Boltzmann transport, 4 runs (10 atoms, 5 bands): from 31 s to 78 s (both of those: 1,668 irreducible k-points) on 4 vCPUs (Intel Xeon), summing to 3.8 min.", "BoltzTraP2, band interpolation and search for valleys (10 atoms, 5 bands, 562 irreducible k-points): 17 s on 4 vCPUs (Intel Xeon).", "Together these used 2.7 vCPU-hours."]}}